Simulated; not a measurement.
{"material": "amorphous Si₈₂Mg₁₈ oxynitride with 14% N", "family": "silicate glasses and oxynitrides", "design": {"base": "Si", "second": "Mg", "second_percent": 18, "third": null, "third_percent": 0, "fourth": null, "fourth_percent": 0, "nitrogen": 14}, "nominal_atomic_percent": {"Mg": 6.66, "N": 8.82, "O": 54.16, "Si": 30.36}, "method": "One cell of this glass, which learned potentials quenched from the melt and DFT then relaxed. One cell's values scatter about the glass's. Springs kept the hot anions from pairing. So fast a quench leaves more disorder than a real glass has, and the composition may really crystallise or unmix. VASP then calculated the cells in r²SCAN+rVV10 at one k-point, without spin. A cell counts as relaxed if no force is over 0.15 eV/Å. A learned potential proposes how the ions follow a strain or a field, and directions in which it slides are pinned. That can leave one cell's modulus a fifth too high. The moduli are Voigt's averages, an upper bound. Neighbours are counted within 1.32 times the cation's usual distance to its three nearest anions, and their means are over the cations. The mean bond length averages each kind of bond's median. The formation energy is from the elements' crystals and molecules, whose runs had their own cutoff and k-meshes, with no correction. The electrons' responses are plain r²SCAN's. The spectrum is of independent electrons on a finer mesh, with the empty bands raised by HSE06's shift. Tauc's line is fitted where α is 30,000 to 200,000 per cm, and no gap is given where it ends well below the cells' lowest transitions. The index is at 633 nm, from ε∞ in a finite field, with that spectrum's dispersion.", "check_against_measurements": {"summary": "Against measurements on dense films and bulk glasses of oxides and oxynitrides, this method's mean error, and its root-mean-square error in a change, were: density 1% low and 5% (45 cases); Young's modulus 18% low and 21% (29 cases); index 1% high and 3% (34 cases); dielectric constant κ 3% low and 37% (76 cases); Tauc gap 13% low and 23% (31 cases, and 1 with no value). Over amorphous materials of all sorts, they were 1% high and 2% for 50 bond lengths, and 1% high and 13% for 53 coordination numbers. No formation energy or thermal conductivity was compared.", "properties": {"density": {"bar": "met", "least_change_taken_as_resolved": "12%"}, "Young's modulus": {"bar": "missed, with an error in a change of 21% (23% among films), against a bar of 11% and 64% for predicting no change", "least_change_taken_as_resolved": "26%"}, "refractive index": {"bar": "missed, with an error in a change of 4.1% among films, against a bar of 3.5% and 19% for predicting no change", "least_change_taken_as_resolved": "7%"}, "dielectric constant κ": {"bar": "missed, with an error in a change of 37% (45% among films), against a bar of 15% and 90% for predicting no change", "least_change_taken_as_resolved": "45%"}, "Tauc gap": {"bar": "missed, with an error in a change of 23%, against a bar of 9% and 39% for predicting no change", "least_change_taken_as_resolved": "26%"}, "mean bond length": {"bar": "missed, with an error in a change of 2.7% among films, against a bar of 2% and 22% for predicting no change", "least_change_taken_as_resolved": "4%"}, "mean coordination number": {"bar": "missed, with an error in a change of 13% (15% among films), against a bar of 10% and 69% for predicting no change", "least_change_taken_as_resolved": "17%"}}}, "atoms_in_the_cell": {"Mg": 7, "N": 8, "O": 53, "Si": 29}, "density_g_per_cm3": 2.661, "youngs_modulus_gpa": 100.266, "mean_coordination": 4.139, "mean_bond_length_angstrom": 1.732, "formation_energy_ev_per_atom": -2.662, "static_dielectric_constant": 5.933, "refractive_index": 1.609, "tauc_gap_ev": 6.222, "bulk_modulus_gpa": 66.805, "shear_modulus_gpa": 40.111, "electronic_dielectric_constant": 2.55, "hse06_gap_between_levels_at_gamma_ev": 5.241, "failures": [], "structure_from_the_learned_potential": {"cubic_cell_side_angstrom": 10.677, "positions_angstrom": {"Mg": [[7.305, 4.734, 2.9], [7.256, 2.693, 4.894], [1.576, 3.041, 5.951], [4.302, 4.27, 8.036], [0.604, 8.414, 3.72], [8.277, 8.655, 0.868], [5.246, 6.709, 9.811]], "N": [[2.373, 1.954, 2.11], [4.131, 7.566, 8.516], [9.027, 6.704, 0.587], [0.753, 9.387, 5.623], [7.671, 10.222, 7.502], [3.134, 7.96, 5.992], [1.289, 3.735, 4.024], [4.018, 1.349, 0.421]], "O": [[5.642, 6.834, 6.302], [1.639, 6.53, 4.239], [6.296, 4.436, 4.659], [0.517, 5.833, 2.195], [3.416, 9.45, 10.569], [0.041, 4.658, 10.55], [9.129, 4.448, 1.993], [7.705, 2.717, 2.979], [0.304, 4.49, 6.688], [5.278, 1.219, 7.649], [5.642, 10.19, 9.454], [7.668, 8.905, 5.159], [6.531, 7.581, 0.321], [0.588, 2.723, 8.702], [8.599, 9.815, 10.144], [9.922, 5.495, 4.573], [4.339, 6.125, 4.281], [1.849, 5.072, 8.688], [1.74, 8.867, 2.217], [7.085, 6.631, 3.996], [2.312, 3.298, 10.507], [1.836, 8.918, 8.297], [9.283, 0.358, 5.38], [6.623, 0.682, 5.149], [0.797, 1.365, 6.687], [10.381, 2.14, 2.367], [5.556, 10.19, 1.314], [3.87, 0.716, 5.584], [4.89, 1.506, 3.321], [2.658, 0.735, 8.124], [5.259, 9.416, 6.913], [6.144, 4.313, 7.502], [6.319, 2.81, 10.304], [4.977, 9.629, 3.868], [8.512, 5.51, 6.902], [9.401, 8.118, 3.264], [2.392, 7.389, 10.648], [4.799, 3.538, 1.726], [3.339, 2.927, 6.951], [4.271, 8.007, 1.932], [0.965, 1.036, 4.254], [7.122, 6.138, 9.132], [7.034, 8.71, 2.593], [4.654, 4.843, 9.966], [6.722, 5.06, 0.924], [8.726, 2.347, 0.506], [2.734, 5.365, 6.309], [8.909, 3.217, 5.636], [8.118, 1.461, 8.892], [8.354, 3.991, 9.07], [0.791, 7.039, 7.034], [10.35, 0.103, 8.411], [1.333, 0.851, 10.193]], "Si": [[0.993, 1.105, 8.479], [7.89, 10.357, 5.824], [8.787, 10.653, 8.836], [7.883, 2.668, 9.866], [7.512, 6.329, 0.067], [1.09, 2.276, 3.199], [1.375, 5.577, 7.233], [4.093, 2.082, 2.029], [3.744, 1.377, 7.098], [7.489, 4.934, 8.046], [8.974, 2.796, 2.017], [2.821, 8.367, 1.233], [4.702, 10.57, 0.011], [5.854, 5.95, 4.932], [7.935, 8.06, 3.823], [10.05, 5.499, 1.088], [6.024, 10.459, 7.908], [1.123, 3.922, 9.632], [5.525, 4.018, 0.348], [5.06, 0.428, 4.529], [0.651, 5.247, 3.72], [2.889, 8.287, 9.336], [9.487, 4.639, 5.92], [2.326, 1.754, 0.378], [1.59, 8.47, 6.711], [4.579, 7.948, 6.939], [3.013, 6.51, 5.118], [5.442, 9.042, 2.423], [0.263, 0.312, 5.549]]}}, "structure_relaxed_by_dft": {"cubic_cell_side_angstrom": 10.666, "positions_angstrom": {"Mg": [[7.274, 4.709, 2.888], [7.247, 2.675, 4.883], [1.574, 3.028, 5.947], [4.276, 4.303, 8.017], [0.603, 8.421, 3.712], [8.298, 8.632, 0.907], [5.233, 6.713, 9.827]], "N": [[2.376, 1.956, 2.115], [4.122, 7.543, 8.502], [9.028, 6.693, 0.569], [0.744, 9.376, 5.608], [7.666, 10.192, 7.499], [3.136, 7.961, 5.977], [1.286, 3.742, 4.027], [4.019, 1.344, 0.427]], "O": [[5.64, 6.833, 6.292], [1.637, 6.539, 4.237], [6.281, 4.412, 4.644], [0.528, 5.827, 2.187], [3.412, 9.435, 10.558], [0.037, 4.634, 10.549], [9.118, 4.454, 2.009], [7.699, 2.697, 2.97], [0.3, 4.488, 6.68], [5.288, 1.231, 7.646], [5.636, 10.176, 9.447], [7.675, 8.881, 5.158], [6.53, 7.585, 0.33], [0.578, 2.718, 8.695], [8.569, 9.798, 10.152], [9.915, 5.505, 4.568], [4.34, 6.117, 4.268], [1.844, 5.065, 8.68], [1.736, 8.871, 2.212], [7.092, 6.602, 4.0], [2.318, 3.289, 10.491], [1.844, 8.928, 8.278], [9.272, 0.363, 5.375], [6.617, 0.662, 5.145], [0.808, 1.348, 6.697], [10.382, 2.143, 2.35], [5.542, 10.171, 1.329], [3.868, 0.719, 5.592], [4.891, 1.504, 3.33], [2.668, 0.743, 8.14], [5.246, 9.414, 6.909], [6.117, 4.329, 7.47], [6.31, 2.808, 10.281], [4.959, 9.601, 3.873], [8.496, 5.526, 6.88], [9.395, 8.112, 3.232], [2.378, 7.378, 10.627], [4.811, 3.532, 1.728], [3.331, 2.934, 6.954], [4.257, 7.98, 1.921], [0.966, 1.057, 4.263], [7.104, 6.143, 9.113], [7.017, 8.68, 2.604], [4.641, 4.845, 9.949], [6.721, 5.057, 0.909], [8.732, 2.383, 0.488], [2.738, 5.367, 6.303], [8.895, 3.219, 5.628], [8.103, 1.447, 8.885], [8.338, 3.99, 9.029], [0.796, 7.038, 7.023], [10.337, 0.089, 8.412], [1.322, 0.844, 10.196]], "Si": [[0.991, 1.097, 8.482], [7.888, 10.334, 5.824], [8.774, 10.626, 8.835], [7.874, 2.672, 9.837], [7.512, 6.334, 0.055], [1.095, 2.286, 3.198], [1.375, 5.575, 7.224], [4.095, 2.079, 2.036], [3.749, 1.386, 7.106], [7.466, 4.946, 8.021], [8.972, 2.8, 2.009], [2.81, 8.356, 1.224], [4.703, 10.558, 0.016], [5.849, 5.93, 4.933], [7.933, 8.034, 3.822], [10.041, 5.495, 1.087], [6.023, 10.451, 7.904], [1.123, 3.913, 9.626], [5.518, 4.018, 0.339], [5.05, 0.411, 4.532], [0.657, 5.254, 3.715], [2.884, 8.275, 9.317], [9.476, 4.644, 5.909], [2.327, 1.746, 0.385], [1.591, 8.469, 6.694], [4.573, 7.942, 6.931], [3.016, 6.512, 5.108], [5.429, 9.012, 2.424], [0.265, 0.311, 5.544]]}}, "run_times": ["melt and quench on the learned potential PET-MAD-S 1.6 (with VASP's single points, to correct its pressure), 6 runs (95 to 105 atoms): 6,697 to 7,212 s each on 4 vCPUs (AMD EPYC).", "r²SCAN+rVV10 relaxation in VASP, 6 runs (95 to 105 atoms): 218 to 471 s each on 16 vCPUs (AMD EPYC, Intel Xeon).", "r²SCAN response to a field in VASP, 4 runs (95 to 103 atoms): 877 to 2,992 s each on 16 vCPUs (AMD EPYC).", "r²SCAN response to a field in VASP (again, by damped steps, as the Born charges had missed their sum rule) (97 atoms): 1,327 s on 16 vCPUs (AMD EPYC).", "r²SCAN+rVV10 force constants in VASP, 4 runs (95 to 103 atoms): 429 to 968 s each on 16 vCPUs (AMD EPYC, Intel Xeon).", "r²SCAN+rVV10 elastic constants in VASP, 6 runs (95 to 105 atoms): 635 to 1,050 s each on 16 vCPUs (AMD EPYC, Intel Xeon).", "HSE06 levels in VASP, 4 runs (95 to 103 atoms): 118 to 178 s each on 16 vCPUs (AMD EPYC).", "r²SCAN optical spectrum in VASP, 4 runs (95 to 103 atoms): 334 to 599 s each on 16 vCPUs (AMD EPYC, Intel Xeon)."]}